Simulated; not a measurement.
{"material": "amorphous SiO₂/largely crystalline HfO₂ with an oxide layer of 75% V and 25% Zr", "family": "dipole layers between amorphous silica and largely crystalline hafnia", "design": {"dopant": "Zr", "codopant": "V", "share": 75}, "added_cations_1e14_per_cm2": {"V": 5.44, "Zr": 1.81}, "method": "Learned potentials made this structure. NEP89 quenched the two films, and PET-MAD relaxed them, and then, with every mass set to 25 u, melted the middle of the stack at 5000 K, held it at 3200 K for 4.5 ps, cooled it to 1400 K in 9 ps and then to 100 K, and relaxed it. r²SCAN at 500 eV (PAW, Γ point, dipole correction) then relaxed it for up to 12 steps, towards 0.12 eV/Å. Atoms tagged 0 stayed where the potentials put them, and those tagged 2 moved as one body. The undoped stacks' and crystalline oxides' values were calculated beforehand in the DFT code, with the same PAW files. A threshold shift is the vacuum step of a blank, which is the same stack with a layer of HfO₂, less this stack's.", "check_against_measurements": "This method missed its check: for six elements, differences between mean shifts were 0.32 V off, where 0.25 was allowed and predicting no change gives 0.44. That supports a large change's direction, and not its size. The other quantities are unchecked. No measured shift was compared for V. No measured shift was compared for Zr.", "limits": "There is no silicon channel, gate metal or fixed charge, and the layer was put at the interface by hand. The potentials have no explicit long-range electrostatics. PET-MAD's energies favour large dipoles more than r²SCAN's do, so it probably exaggerates differences between layers. The slab's free faces can set its gap. The melt's height is fixed by an assumed volume for each oxide, which the added thickness mostly repeats.", "note": "This is one small glass. Its step scatters from glass to glass by 0.6 to 1.2 V, depending on the layer, so only the mean of many is a prediction. A state's shares are as the DFT code divides it among the atoms, and another division would give other shares.", "zero_of_the_shifts": "The blank only adds HfO₂ to HfO₂, which should shift nothing, yet its vacuum step lies 0.26 ± 0.05 V from that of the stack with no layer, for an unknown cause. So the zero of these shifts is unsure by about that much, and those from the blank were mostly more negative than the measured ones. This layer's mean shift is negative from the blank and positive from the stack with no layer, so the calculation doesn't show which way it moves a threshold.", "threshold_shift_of_all_cells_V": {"mean": -0.141, "standard_error": 0.065, "cells": 125, "mean_from_the_stack_with_no_layer": 0.126}, "r2SCAN": {"vacuum_step_hafnia_less_silica_eV": -1.554, "slab_gap_eV": 2.052, "highest_filled_state_shares": {"O": 0.93, "Si": 0.0, "Hf": 0.07, "V": 0.0, "Zr": 0.0}, "lowest_empty_state_shares": {"O": 0.25, "Si": 0.0, "Hf": 0.03, "V": 0.71, "Zr": 0.0}, "threshold_shift_V": 0.82, "largest_force_left_eV_per_angstrom": 0.286, "dopants": {"V": {"effective_coordination_number": 3.73, "oxygen_bond_angstrom": 1.718, "share_of_its_oxygens_on_Si": 0.09, "share_of_its_oxygens_on_Hf": 0.7}, "Zr": {"effective_coordination_number": 4.58, "oxygen_bond_angstrom": 2.025, "share_of_its_oxygens_on_Si": 0.67, "share_of_its_oxygens_on_Hf": 0.22}}, "Si_O_Si_bridges": 43, "oxygens_on_one_Si": 10, "O_O_bonds": 0}, "structure_from_the_learned_potentials": {"cell_angstrom": [10.5, 10.5, 30.0], "elements": "O O Si O O O O O O O Si O O O Si Si O O Si Si O O Si Si O O Si O Si Si O Si Si Si Si Si O Si Si O Si O Si O O O O O Si O O O O O O Si O O O O O O O Si O O Si O O O O O O Hf Hf Hf O O O Hf O O O O O Hf O O O Hf Hf Hf O O O Hf O O O O O Hf O O O O O O O Hf O O O O Hf O Hf O O Hf Hf O O O Hf O O O O O Hf O Hf Hf Hf Hf O Hf O O O Hf O Hf O O O O O V O O O O V V O O O Zr O O O Zr V O O V O V O", "tags": "101000101101001011110110100000111000111111111010111100001000001000010111221122212111221111121222212112122121221211111212211122222221111211122221111111111111111111111111111", "positions_angstrom": [[8.54, 8.978, 10.101], [10.096, 2.97, 6.215], [1.189, 9.82, 11.477], [10.276, 7.886, 8.338], [8.275, 9.634, 7.695], [0.673, 5.413, 7.457], [8.481, 5.058, 10.419], [6.567, 9.819, 5.55], [1.173, 6.257, 9.905], [10.379, 0.574, 17.191], [7.968, 6.648, 6.564], [6.568, 6.796, 10.613], [10.433, 0.871, 7.76], [6.603, 4.826, 8.556], [6.497, 7.554, 12.069], [10.237, 1.318, 6.205], [3.689, 3.309, 13.266], [7.356, 4.774, 15.206], [6.736, 2.867, 11.586], [2.325, 5.531, 10.796], [8.426, 7.992, 5.708], [3.195, 1.876, 11.136], [2.756, 4.589, 13.618], [3.906, 7.888, 8.114], [3.501, 6.623, 11.062], [9.047, 0.356, 5.581], [1.273, 0.52, 8.591], [5.052, 3.951, 6.734], [8.095, 9.594, 6.082], [8.754, 8.41, 8.647], [6.074, 4.283, 11.131], [3.819, 8.202, 11.089], [3.053, 2.669, 9.749], [2.573, 0.771, 6.051], [4.541, 2.48, 7.185], [5.128, 10.182, 6.215], [2.611, 9.049, 11.883], [0.068, 4.512, 15.116], [8.883, 9.331, 11.639], [7.784, 8.476, 12.438], [6.897, 5.29, 10.122], [6.352, 6.567, 13.307], [4.049, 1.928, 12.504], [2.875, 4.261, 9.96], [1.918, 5.057, 12.29], [2.347, 10.496, 7.486], [1.399, 8.45, 14.687], [4.578, 6.407, 7.965], [9.103, 3.571, 10.143], [10.213, 3.112, 11.208], [5.163, 8.509, 11.916], [7.816, 2.544, 10.402], [7.896, 7.128, 8.133], [5.435, 1.147, 6.897], [3.135, 2.264, 6.389], [9.962, 4.317, 7.177], [8.795, 0.396, 12.021], [4.354, 2.448, 8.792], [2.32, 7.533, 7.875], [6.473, 6.124, 6.207], [8.878, 5.3, 6.454], [1.109, 0.936, 5.37], [3.999, 8.64, 9.549], [0.96, 6.769, 8.351], [9.624, 3.639, 8.624], [4.681, 8.892, 7.1], [5.628, 5.337, 7.358], [1.762, 1.998, 9.064], [3.78, 10.468, 5.291], [10.436, 8.856, 11.869], [3.76, 0.698, 13.489], [1.147, 10.043, 9.86], [5.856, 5.581, 22.698], [7.11, 2.079, 24.28], [3.049, 9.653, 14.426], [1.118, 1.6, 20.551], [8.579, 5.583, 22.885], [5.856, 2.08, 22.698], [5.818, 0.33, 24.654], [7.835, 5.794, 20.697], [5.817, 7.336, 24.654], [3.649, 5.325, 19.167], [10.096, 2.195, 19.333], [0.881, 5.169, 19.196], [0.564, 3.832, 24.646], [9.695, 7.331, 23.173], [0.504, 9.088, 19.792], [1.992, 0.219, 21.522], [5.577, 1.828, 11.949], [9.856, 4.029, 18.546], [6.566, 1.835, 17.271], [7.113, 9.078, 24.28], [9.634, 7.173, 21.022], [3.331, 2.082, 22.894], [5.859, 9.076, 22.696], [9.693, 3.831, 23.172], [0.564, 0.331, 24.647], [4.222, 3.96, 21.086], [8.58, 9.08, 22.886], [1.736, 3.375, 20.825], [8.816, 8.433, 18.575], [4.443, 7.334, 23.184], [7.344, 7.805, 20.876], [8.26, 7.33, 24.703], [3.005, 3.832, 24.706], [1.854, 7.12, 20.468], [5.817, 3.834, 24.655], [0.69, 7.437, 17.196], [8.258, 3.831, 24.698], [1.855, 9.08, 24.279], [9.2, 3.927, 21.013], [0.563, 7.331, 24.647], [7.598, 2.887, 13.003], [6.053, 8.573, 18.585], [2.4, 5.151, 20.72], [7.854, 2.666, 18.579], [8.311, 2.133, 20.464], [0.606, 5.575, 22.69], [7.488, 10.411, 16.94], [1.857, 5.579, 24.278], [7.112, 5.581, 24.279], [7.108, 7.663, 16.312], [9.701, 0.561, 21.114], [4.517, 8.5, 14.763], [9.694, 0.332, 23.174], [3.328, 9.084, 22.894], [3.004, 0.332, 24.709], [3.329, 5.583, 22.892], [0.603, 2.079, 22.692], [8.26, 0.33, 24.701], [4.444, 0.332, 23.185], [7.426, 0.079, 20.271], [4.518, 7.048, 18.701], [9.052, 9.174, 20.508], [2.567, 9.061, 20.736], [4.445, 3.834, 23.183], [4.94, 0.616, 17.803], [5.888, 9.255, 20.6], [2.806, 10.404, 16.276], [0.605, 9.077, 22.692], [8.576, 2.08, 22.885], [1.857, 2.081, 24.278], [3.003, 7.332, 24.707], [0.19, 7.103, 19.179], [3.342, 8.919, 18.722], [6.773, 3.813, 20.627], [2.368, 0.987, 18.862], [8.341, 2.069, 16.056], [6.091, 5.885, 19.48], [0.157, 7.748, 15.611], [8.864, 5.747, 18.967], [3.721, 5.707, 14.245], [1.601, 4.195, 14.694], [1.051, 0.676, 12.329], [7.579, 3.241, 14.789], [3.352, 0.037, 17.892], [4.383, 7.72, 20.905], [6.071, 2.592, 15.485], [4.729, 6.515, 16.905], [5.259, 6.688, 14.976], [10.122, 0.83, 14.607], [9.43, 8.947, 15.748], [10.318, 4.184, 16.681], [9.942, 1.84, 12.747], [5.316, 4.23, 19.743], [5.3, 3.17, 18.459], [10.261, 6.147, 14.943], [7.441, 8.72, 17.489], [9.629, 3.516, 14.23], [9.334, 0.418, 16.026], [4.404, 10.443, 21.007]]}, "structure_after_r2SCAN": {"cell_angstrom": [10.5, 10.5, 30.0], "elements": "O O Si O O O O O O O Si O O O Si Si O O Si Si O O Si Si O O Si O Si Si O Si Si Si Si Si O Si Si O Si O Si O O O O O Si O O O O O O Si O O O O O O O Si O O Si O O O O O O Hf Hf Hf O O O Hf O O O O O Hf O O O Hf Hf Hf O O O Hf O O O O O Hf O O O O O O O Hf O O O O Hf O Hf O O Hf Hf O O O Hf O O O O O Hf O Hf Hf Hf Hf O Hf O O O Hf O Hf O O O O O V O O O O V V O O O Zr O O O Zr V O O V O V O", "tags": "101000101101001011110110100000111000111111111010111100001000001000010111221122212111221111121222212112122121221211111212211122222221111211122221111111111111111111111111111", "positions_angstrom": [[8.492, 8.952, 10.105], [10.096, 2.97, 6.215], [1.204, 9.64, 11.411], [10.276, 7.886, 8.338], [8.275, 9.634, 7.695], [0.673, 5.413, 7.457], [8.48, 4.858, 10.492], [6.567, 9.819, 5.55], [1.155, 6.286, 9.906], [10.251, 0.18, 17.205], [7.968, 6.648, 6.564], [6.608, 6.641, 10.666], [10.433, 0.871, 7.76], [6.603, 4.826, 8.556], [6.52, 7.387, 12.111], [10.237, 1.318, 6.205], [3.892, 3.504, 13.173], [7.8, 4.539, 15.256], [6.779, 2.714, 11.542], [2.306, 5.5, 10.733], [8.426, 7.992, 5.708], [3.197, 1.997, 11.17], [2.757, 4.616, 13.505], [3.906, 7.888, 8.114], [3.522, 6.534, 11.031], [9.047, 0.356, 5.581], [1.273, 0.52, 8.591], [5.052, 3.951, 6.734], [8.095, 9.594, 6.082], [8.754, 8.41, 8.647], [6.076, 4.113, 11.092], [3.875, 8.101, 11.085], [3.052, 2.689, 9.731], [2.573, 0.771, 6.051], [4.541, 2.48, 7.185], [5.128, 10.182, 6.215], [2.644, 8.94, 11.826], [0.171, 4.292, 15.023], [8.9, 9.157, 11.65], [7.854, 8.248, 12.46], [6.914, 5.15, 10.138], [6.246, 6.466, 13.384], [4.094, 2.038, 12.512], [2.835, 4.282, 9.823], [1.852, 4.941, 12.178], [2.347, 10.496, 7.486], [1.235, 8.329, 14.505], [4.578, 6.407, 7.965], [9.102, 3.39, 10.12], [10.212, 2.814, 11.136], [5.218, 8.383, 11.918], [7.802, 2.365, 10.309], [7.896, 7.128, 8.133], [5.435, 1.147, 6.897], [3.135, 2.264, 6.389], [9.962, 4.317, 7.177], [8.839, 0.198, 12.126], [4.354, 2.448, 8.792], [2.32, 7.533, 7.875], [6.473, 6.124, 6.207], [8.878, 5.3, 6.454], [1.109, 0.936, 5.37], [4.036, 8.602, 9.563], [0.96, 6.769, 8.351], [9.624, 3.639, 8.624], [4.681, 8.892, 7.1], [5.628, 5.337, 7.358], [1.764, 1.975, 9.09], [3.78, 10.468, 5.291], [10.459, 8.66, 11.76], [3.646, 0.923, 13.563], [1.128, 10.019, 9.842], [5.886, 5.358, 22.479], [7.141, 1.856, 24.061], [2.628, 9.901, 14.233], [1.13, 1.387, 20.374], [8.609, 5.36, 22.666], [5.886, 1.857, 22.479], [5.849, 0.108, 24.436], [7.854, 5.569, 20.462], [5.847, 7.113, 24.435], [3.691, 5.098, 18.948], [10.104, 1.984, 19.15], [0.97, 5.004, 18.98], [0.594, 3.609, 24.427], [9.725, 7.109, 22.954], [0.529, 8.88, 19.583], [2.01, 0.014, 21.363], [5.601, 1.716, 11.981], [9.964, 3.84, 18.436], [6.526, 1.624, 17.041], [7.143, 8.855, 24.061], [9.664, 6.965, 20.805], [3.361, 1.86, 22.675], [5.889, 8.854, 22.477], [9.723, 3.609, 22.953], [0.595, 0.108, 24.428], [4.239, 3.738, 20.867], [8.611, 8.858, 22.667], [1.705, 3.193, 20.634], [8.801, 8.194, 18.367], [4.473, 7.112, 22.965], [7.362, 7.577, 20.663], [8.29, 7.107, 24.484], [3.035, 3.609, 24.487], [1.923, 6.918, 20.247], [5.847, 3.611, 24.436], [0.707, 7.262, 16.995], [8.288, 3.609, 24.479], [1.886, 8.858, 24.061], [9.217, 3.734, 20.772], [0.593, 7.109, 24.428], [7.733, 2.778, 12.886], [6.046, 8.372, 18.387], [2.445, 4.936, 20.519], [7.804, 2.334, 18.377], [8.306, 1.897, 20.234], [0.637, 5.353, 22.471], [7.43, 10.186, 16.759], [1.887, 5.356, 24.059], [7.142, 5.359, 24.06], [6.939, 7.517, 16.077], [9.729, 0.331, 20.902], [4.122, 8.763, 14.573], [9.724, 0.11, 22.955], [3.358, 8.861, 22.675], [3.034, 0.109, 24.49], [3.359, 5.36, 22.673], [0.634, 1.857, 22.473], [8.29, 0.107, 24.482], [4.475, 0.11, 22.966], [7.445, -0.133, 20.086], [4.491, 6.864, 18.536], [9.071, 8.958, 20.285], [2.59, 8.882, 20.533], [4.475, 3.611, 22.964], [4.868, 0.42, 17.471], [5.928, 9.043, 20.396], [2.494, 10.39, 16.181], [0.636, 8.854, 22.473], [8.607, 1.858, 22.667], [1.888, 1.858, 24.059], [3.033, 7.109, 24.488], [0.233, 6.914, 18.981], [3.318, 8.764, 18.503], [6.793, 3.609, 20.385], [2.412, 0.853, 18.748], [8.373, 1.763, 15.844], [6.109, 5.673, 19.22], [0.101, 7.526, 15.435], [8.912, 5.531, 18.755], [3.46, 5.93, 14.06], [1.714, 4.028, 14.599], [1.166, 0.386, 12.447], [7.711, 3.065, 14.708], [3.276, -0.115, 17.691], [4.414, 7.516, 20.678], [6.132, 2.564, 15.33], [4.539, 6.517, 16.676], [4.93, 6.992, 14.806], [10.359, 0.56, 14.63], [9.308, 8.688, 15.61], [10.441, 3.92, 16.57], [10.028, 1.65, 12.761], [5.324, 4.03, 19.506], [5.302, 2.958, 18.235], [10.298, 5.896, 14.794], [7.417, 8.506, 17.268], [9.8, 3.238, 14.134], [9.353, 0.117, 15.918], [4.43, 10.221, 20.798]]}, "run_times": ["melt and quench of 2 cells with the learned potential PET-MAD, 64 runs (171 atoms): 2,370 to 6,006 s each on 4 vCPUs (AMD EPYC, Intel Xeon).", "r²SCAN relaxation, 128 runs (171 atoms): 114 to 1,258 s each on 16 vCPUs (AMD EPYC, Intel Xeon).", "HSE06 single point, 3 runs (171 atoms): 1,173 to 1,382 s each on 16 vCPUs (Intel Xeon)."]}